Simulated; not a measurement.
{"formula": "SrMgCuGe2", "space_group": "I-4m2", "property": "optical response and colour of a metal", "method": {"name": "r²SCAN", "program": "dft", "known_error": "In our tests on 21 metals, its reflectance near 633 nm missed the measured one by 4 percentage points in the median, but by 19 to 28 in copper, TiN and AuAl₂, and in an earlier test by 38 in VN."}, "notes": ["The spectrum is that of independent particles, without local fields or spin–orbit coupling. The free electrons' damping isn't calculated, but taken as 0.1 eV. The transitions between bands are smeared by 0.1 eV, and their lifetimes, which would smooth peaks and dips, are left out.", "A reflectance is a flat surface's at normal incidence, and the colour is that of its mirror reflection in daylight. They and ε are means over polarisations. The film is free-standing and has that mean ε, and the sunlight is AM1.5G. The sphere is far smaller than the wavelength, and a value for a range is a mean over photon energy.", "r²SCAN puts the filled d bands of Cu too high, so any transitions from them begin too low, in a true metal by some tenths of an eV.", "The lowest plasmon is taken as the first energy at which ε₁ rises through zero with an ε₂ under 2, or under 5 if that zero is sharp. The strongest peak of energy loss can lie far higher. Over 8 eV ε₁ often grazes zero, so the plasmon can be many eV wide, and another zero could have counted. Its energy hasn't been tested against measurement."], "structure": {"cell": {"a": 4.323, "c": 11.019}, "sites": [["Sr", "2a", 0, 0, 0], ["Mg", "2c", 0, 0.5, 0.25], ["Cu", "2d", 0, 0.5, 0.75], ["Ge", "4e", 0, 0, 0.3854]], "relaxed_in": "r²SCAN", "starting_structure": "a calculated one from the Open Quantum Materials Database"}, "values": {"unscreened_plasma_energy_of_free_electrons_eV": 4.32, "least_unscreened_plasma_energy_over_polarisations_eV": 3.82, "polarisation_of_plasmon_and_onset": "across c", "lowest_plasmon_eV": 13.79, "interband_onset_eV": null, "reflectance_percent": {"450 nm": 47, "550 nm": 45, "633 nm": 42, "650 nm": 42}, "permittivity_at_633_nm": {"ε1": 2.8, "ε2": 15}, "interband_ε2": {"0.5 eV": 8.9, "0.75 eV": 9.3, "1 eV": 11, "1.25 eV": 9.5, "1.5 eV": 14, "2 eV": 14, "3 eV": 12, "5 eV": 8.8}, "colour_CIELAB": {"L*": 72, "a*": -1, "b*": -3, "C*": 3}, "sunlight_absorbed_by_an_opaque_piece_percent": 52, "daylight_through_a_10_nm_film_percent": 31, "width_of_hyperbolic_range_eV": 0.0, "absorption_of_a_small_sphere_in_water_um2_per_um3": {"400 to 700 nm": 14, "700 to 1350 nm": 9.7}, "mean_interband_ε2_from_800_to_2500_nm": 10}, "ground_state": {"method": "r²SCAN", "program": "dft", "energy_above_hull_meV_per_atom": 34, "magnetic_order": "none"}, "notes_on_the_results": {"notes": ["The free electrons' plasma energy is 4.32 eV (4.6 across c and 3.8 along c). The plasmon is given for light polarised across c, where the crystal conducts best. That polarisation's ε₁ first rises through zero at 1.30 eV, but with an ε₂ of 6.1 that is too damped to count as a plasmon. The lowest zero that is sharp, or has little loss, is the plasmon at 13.79 eV.", "Up to 8 eV, the mean ε₂ of the transitions between bands has local peaks of 19 at 1.7 eV and 14 at 4.4 eV. For light polarised across c, the ε₂ of the transitions between bands is already over 1 at 0.3 eV, the lowest energy that is looked at, so no onset is given. A clear window, in which it stays under 1 just above the plasmon, is looked for only where the plasmon lies under 5 eV.", "At 633 nm, by axis, ε is 6.6 + 7.8i across c and −4.8 + 30i along c. Depending on the polarisation, it reflects 32% across c and 63% along c, a contrast of 31 points.", "Between 0.5 and 5 eV, a small sphere of it in water absorbs with its most prominent peak at 1.20 eV, where its cross-section for each volume is 15 μm² per μm³ and ε is −2.5 + 6.2i for the polarisation that absorbs most. By 5 eV that cross-section has risen further, to 60. The sphere's plasmon needs ε₁ near −3.5 and a small ε₂.", "From 1.81 eV to 3.78 eV, ε₁ is negative for one polarisation and positive for another, and that is the widest of several such stretches. But to count as hyperbolic it has to be larger in size than ε₂ in both, and no such range is 0.05 eV wide. Within that stretch it comes nearest at 2.40 eV, where ε is 8.8 + 10i across c and −7.5 + 17i along c."]}, "run_times": {"this_property": ["r²SCAN single point with independent-particle optics (5 atoms, 576 k-points, 70 bands, k·p interpolation between the k-points): 51 s on 4 vCPUs (AMD EPYC)."]}}